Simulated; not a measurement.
{"material": "amorphous SiO₂/largely crystalline HfO₂ with an oxide layer of 75% Ga and 25% Mo", "family": "dipole layers between amorphous silica and largely crystalline hafnia", "design": {"dopant": "Mo", "codopant": "Ga", "share": 75}, "added_cations_1e14_per_cm2": {"Ga": 5.44, "Mo": 1.81}, "method": "Learned potentials made this structure. NEP89 quenched the two films, and PET-MAD relaxed them, and then, with every mass set to 25 u, melted the middle of the stack at 5000 K, held it at 3200 K for 4.5 ps, cooled it to 1400 K in 9 ps and then to 100 K, and relaxed it. r²SCAN at 500 eV (PAW, Γ point, dipole correction) then relaxed it for up to 12 steps, towards 0.12 eV/Å. Atoms tagged 0 stayed where the potentials put them, and those tagged 2 moved as one body. The undoped stacks' and crystalline oxides' values were calculated beforehand in the DFT code, with the same PAW files. A threshold shift is the vacuum step of a blank, which is the same stack with a layer of HfO₂, less this stack's.", "check_against_measurements": "This method missed its check: for six elements, differences between mean shifts were 0.32 V off, where 0.25 was allowed and predicting no change gives 0.44. That supports a large change's direction, and not its size. The other quantities are unchecked. No measured shift was compared for Ga. No measured shift was compared for Mo.", "limits": "There is no silicon channel, gate metal or fixed charge, and the layer was put at the interface by hand. The potentials have no explicit long-range electrostatics. PET-MAD's energies favour large dipoles more than r²SCAN's do, so it probably exaggerates differences between layers. The slab's free faces can set its gap. The melt's height is fixed by an assumed volume for each oxide, which the added thickness mostly repeats.", "note": "This is one small glass. Its step scatters from glass to glass by 0.6 to 1.2 V, depending on the layer, so only the mean of many is a prediction. A state's shares are as the DFT code divides it among the atoms, and another division would give other shares.", "zero_of_the_shifts": "The blank only adds HfO₂ to HfO₂, which should shift nothing, yet its vacuum step lies 0.26 ± 0.05 V from that of the stack with no layer, for an unknown cause. So the zero of these shifts is unsure by about that much, and those from the blank were mostly more negative than the measured ones.", "threshold_shift_of_all_cells_V": {"mean": 0.204, "standard_error": 0.068, "cells": 126, "mean_from_the_stack_with_no_layer": 0.467}, "r2SCAN": {"vacuum_step_hafnia_less_silica_eV": -1.501, "slab_gap_eV": 2.133, "highest_filled_state_shares": {"O": 0.93, "Si": 0.0, "Hf": 0.06, "Ga": 0.01, "Mo": 0.0}, "lowest_empty_state_shares": {"O": 0.37, "Si": 0.01, "Hf": 0.02, "Ga": 0.0, "Mo": 0.59}, "threshold_shift_V": -0.885, "largest_force_left_eV_per_angstrom": 0.1, "dopants": {"Ga": {"effective_coordination_number": 4.02, "oxygen_bond_angstrom": 1.852, "share_of_its_oxygens_on_Si": 0.11, "share_of_its_oxygens_on_Hf": 0.74}, "Mo": {"effective_coordination_number": 4.1, "oxygen_bond_angstrom": 1.794, "share_of_its_oxygens_on_Si": 0.44, "share_of_its_oxygens_on_Hf": 0.33}}, "Si_O_Si_bridges": 43, "oxygens_on_one_Si": 10, "O_O_bonds": 0}, "structure_from_the_learned_potentials": {"cell_angstrom": [10.5, 10.5, 29.0], "elements": "O Si Si Si O O O Si O O O Si Si O Si O Si Si Si O Si O O Si O O O Si Si O O O O O Si O O Si O O Si O O O O Si O O Si O O O O Si O Si O O O Si Si O O Si O O O O O O O O Hf O O Hf O O O O Hf O O Hf Hf O Hf O O O Hf O Hf O O O O O Hf O Hf O O O Hf O O Hf O O Hf Hf O O Hf O O O O Hf Hf O O O O Hf O Hf O O Hf O O O Hf O O O Hf O Hf O O Hf O O Ga O Ga O O Ga Mo O O O O O Ga Mo Ga O O O O Ga O", "tags": "11100011111001000110111001011001110001011000001100101011000001110010000121212211121221122211111221212111221211112122221122111122221211222222112111111111111111111111111", "positions_angstrom": [[3.092, 6.337, 14.549], [4.246, 4.448, 11.296], [6.318, 7.496, 9.075], [1.159, 3.825, 5.877], [6.919, 7.622, 5.893], [6.469, 1.469, 6.114], [10.359, 3.823, 9.655], [9.112, 3.438, 10.611], [7.485, 0.352, 13.162], [7.985, 10.146, 10.727], [3.994, 10.211, 11.253], [8.874, 3.632, 6.203], [10.361, 4.846, 8.378], [6.546, 9.496, 17.31], [3.841, 4.795, 5.681], [1.033, 4.197, 7.464], [7.846, 0.888, 6.792], [7.354, 0.876, 9.891], [4.681, 10.049, 9.823], [4.77, 3.497, 5.282], [7.085, 5.447, 11.333], [0.139, 0.92, 10.503], [1.957, 0.207, 12.801], [8.081, 8.376, 6.777], [1.217, 0.791, 8.114], [8.325, 4.825, 10.547], [1.856, 8.238, 7.295], [3.377, 9.859, 12.702], [0.704, 10.358, 9.334], [8.982, 2.022, 6.496], [10.392, 9.069, 8.747], [5.862, 4.406, 11.365], [5.431, 8.642, 9.741], [5.346, 1.325, 16.509], [2.26, 1.358, 7.011], [3.602, 4.779, 7.28], [3.718, 9.927, 8.505], [8.369, 9.879, 12.272], [2.317, 4.683, 5.089], [8.042, 2.268, 10.364], [4.409, 3.318, 13.82], [7.567, 8.204, 8.336], [1.594, 2.268, 5.863], [10.159, 4.002, 5.251], [4.715, 6.122, 5.36], [6.066, 3.047, 6.165], [3.706, 5.9, 11.848], [5.728, 0.811, 9.835], [0.318, 7.854, 7.77], [0.245, 6.421, 8.544], [1.512, 9.54, 10.534], [8.157, 9.908, 6.236], [5.652, 2.29, 13.82], [4.162, 3.597, 8.223], [8.174, 3.761, 15.087], [3.701, 6.86, 13.18], [7.372, 3.883, 5.641], [3.384, 2.216, 7.824], [7.768, 0.681, 8.377], [3.17, 9.232, 7.128], [5.41, 7.195, 6.369], [3.889, 4.036, 9.764], [6.68, 6.668, 10.388], [0.781, 10.437, 11.721], [5.585, 6.609, 7.884], [2.811, 0.039, 6.235], [3.673, 3.364, 12.365], [9.612, 7.793, 6.65], [8.996, 4.578, 7.525], [4.389, 8.449, 6.437], [5.712, 3.369, 7.737], [9.552, 8.329, 15.456], [4.2, 10.5, 23.482], [3.49, 4.626, 17.649], [5.672, 0.001, 22.098], [3.327, 0.992, 19.569], [2.907, 8.757, 23.855], [8.192, 6.999, 21.903], [7.59, 5.765, 12.855], [4.422, 6.768, 19.545], [9.214, 0.291, 20.094], [8.195, 3.5, 21.904], [7.288, 6.351, 15.323], [4.2, 3.5, 23.485], [6.784, 5.253, 22.389], [9.683, 2.288, 20.1], [7.977, 3.458, 19.777], [5.667, 7.001, 22.095], [0.101, 1.75, 23.906], [0.1, 8.751, 23.908], [6.074, 0.571, 14.577], [6.88, 8.46, 20.157], [0.574, 3.666, 19.508], [7.759, 2.686, 17.905], [0.051, 3.015, 14.806], [2.946, 0.001, 21.897], [5.348, 8.749, 23.911], [1.907, 8.413, 20.134], [9.452, 3.5, 23.486], [5.789, 4.079, 16.832], [1.533, 5.255, 22.384], [1.816, 2.132, 20.217], [1.653, 5.289, 20.196], [1.405, 6.229, 16.885], [1.537, 1.752, 22.382], [0.416, 7.003, 22.093], [6.593, 4.912, 20.068], [6.787, 1.75, 22.391], [0.54, 0.092, 19.121], [9.351, 5.008, 19.663], [5.573, 8.299, 18.575], [8.439, 7.081, 19.689], [5.672, 3.501, 22.098], [7.101, 1.581, 20.206], [1.536, 8.753, 22.381], [0.421, 0.002, 22.092], [0.098, 5.252, 23.908], [5.345, 5.252, 23.911], [6.974, 8.964, 14.908], [3.965, 2.78, 16.911], [9.45, 7.001, 23.485], [8.198, 10.494, 21.905], [4.694, 2.254, 18.938], [1.409, 8.949, 17.264], [4.797, 10.136, 19.108], [9.207, 2.38, 16.484], [2.944, 3.503, 21.901], [9.454, 10.498, 23.484], [8.158, 5.253, 23.859], [8.161, 1.753, 23.86], [8.476, 9.654, 16.45], [2.904, 5.256, 23.854], [4.398, 10.223, 13.889], [5.164, 4.731, 14.116], [6.785, 8.751, 22.388], [2.94, 7.01, 21.899], [0.419, 3.503, 22.093], [2.908, 1.753, 23.854], [4.197, 7.002, 23.483], [5.348, 1.75, 23.911], [5.383, 5.366, 18.365], [2.643, 1.28, 17.65], [8.158, 8.75, 23.861], [6.384, 0.918, 18.228], [8.008, 8.299, 12.6], [9.971, 9.968, 12.536], [0.316, 7.564, 16.474], [4.7, 6.951, 17.066], [0.503, 8.692, 19.021], [3.398, 2.972, 15.042], [10.307, 5.59, 13.893], [2.714, 6.77, 20.05], [9.581, 4.082, 13.833], [0.114, 3.171, 17.666], [9.639, 3.296, 12.173], [9.66, 7.689, 18.089], [5.35, 7.33, 13.379], [9.564, 8.741, 20.32], [1.144, 0.266, 17.337], [7.03, 7.447, 13.933], [3.134, 6.167, 16.388], [10.167, 0.593, 16.363], [3.027, 8.266, 12.764], [6.963, 6.735, 18.275], [8.381, 0.104, 18.348], [6.528, 4.636, 15.272], [7.807, 0.929, 15.788]]}, "structure_after_r2SCAN": {"cell_angstrom": [10.5, 10.5, 29.0], "elements": "O Si Si Si O O O Si O O O Si Si O Si O Si Si Si O Si O O Si O O O Si Si O O O O O Si O O Si O O Si O O O O Si O O Si O O O O Si O Si O O O Si Si O O Si O O O O O O O O Hf O O Hf O O O O Hf O O Hf Hf O Hf O O O Hf O Hf O O O O O Hf O Hf O O O Hf O O Hf O O Hf Hf O O Hf O O O O Hf Hf O O O O Hf O Hf O O Hf O O O Hf O O O Hf O Hf O O Hf O O Ga O Ga O O Ga Mo O O O O O Ga Mo Ga O O O O Ga O", "tags": "11100011111001000110111001011001110001011000001100101011000001110010000121212211121221122211111221212111221211112122221122111122221211222222112111111111111111111111111", "positions_angstrom": [[2.945, 6.259, 14.487], [4.187, 4.387, 11.272], [6.315, 7.492, 9.075], [1.159, 3.825, 5.877], [6.919, 7.622, 5.893], [6.469, 1.469, 6.114], [10.35, 3.836, 9.669], [9.087, 3.432, 10.601], [7.508, 0.266, 13.271], [7.903, 10.122, 10.768], [3.967, 10.183, 11.247], [8.874, 3.632, 6.203], [10.361, 4.846, 8.378], [6.28, 9.194, 17.284], [3.841, 4.795, 5.681], [1.033, 4.197, 7.464], [7.846, 0.888, 6.792], [7.336, 0.855, 9.892], [4.674, 10.042, 9.822], [4.77, 3.497, 5.282], [7.036, 5.4, 11.298], [0.109, 0.876, 10.512], [1.897, 0.117, 12.794], [8.081, 8.376, 6.777], [1.217, 0.791, 8.114], [8.249, 4.782, 10.471], [1.856, 8.238, 7.295], [3.298, 9.751, 12.652], [0.702, 10.355, 9.326], [8.982, 2.022, 6.496], [10.392, 9.069, 8.747], [5.801, 4.376, 11.348], [5.433, 8.642, 9.738], [5.038, 1.091, 16.407], [2.26, 1.358, 7.011], [3.602, 4.779, 7.28], [3.718, 9.927, 8.505], [8.309, 9.79, 12.299], [2.317, 4.683, 5.089], [8.051, 2.228, 10.369], [4.276, 3.164, 13.738], [7.567, 8.204, 8.336], [1.594, 2.268, 5.863], [10.159, 4.002, 5.251], [4.715, 6.122, 5.36], [6.066, 3.047, 6.165], [3.6, 5.81, 11.812], [5.71, 0.811, 9.837], [0.318, 7.854, 7.77], [0.245, 6.421, 8.544], [1.51, 9.516, 10.51], [8.157, 9.908, 6.236], [5.507, 2.125, 13.732], [4.162, 3.597, 8.223], [7.936, 3.564, 15.069], [3.598, 6.768, 13.135], [7.372, 3.883, 5.641], [3.384, 2.216, 7.824], [7.768, 0.681, 8.377], [3.17, 9.232, 7.128], [5.41, 7.195, 6.369], [3.845, 4.024, 9.738], [6.649, 6.655, 10.393], [0.728, 10.358, 11.706], [5.585, 6.609, 7.884], [2.811, 0.039, 6.235], [3.59, 3.253, 12.266], [9.612, 7.793, 6.65], [8.996, 4.578, 7.525], [4.389, 8.449, 6.437], [5.712, 3.369, 7.737], [9.238, 8.051, 15.315], [3.874, 10.161, 23.435], [3.186, 4.384, 17.551], [5.346, -0.338, 22.05], [3.074, 0.772, 19.461], [2.581, 8.418, 23.808], [7.866, 6.66, 21.856], [7.551, 5.658, 12.83], [4.102, 6.483, 19.511], [8.922, -0.031, 20.068], [7.87, 3.161, 21.857], [7.107, 6.184, 15.31], [3.874, 3.161, 23.438], [6.458, 4.914, 22.342], [9.355, 1.966, 20.07], [7.654, 3.15, 19.75], [5.341, 6.662, 22.048], [-0.225, 1.411, 23.858], [-0.226, 8.412, 23.861], [5.927, 0.428, 14.547], [6.561, 8.142, 20.12], [0.26, 3.333, 19.499], [7.494, 2.435, 17.868], [-0.184, 2.802, 14.822], [2.621, -0.338, 21.85], [5.022, 8.41, 23.864], [1.555, 8.061, 20.07], [9.126, 3.161, 23.439], [5.519, 3.846, 16.779], [1.208, 4.916, 22.336], [1.505, 1.802, 20.158], [1.348, 4.951, 20.152], [1.107, 5.954, 16.72], [1.211, 1.413, 22.335], [0.09, 6.664, 22.046], [6.272, 4.609, 20.041], [6.461, 1.411, 22.344], [0.237, -0.223, 19.057], [9.031, 4.702, 19.621], [5.252, 8.035, 18.528], [8.113, 6.771, 19.637], [5.346, 3.162, 22.051], [6.764, 1.276, 20.141], [1.21, 8.414, 22.334], [0.095, -0.337, 22.045], [-0.227, 4.913, 23.861], [5.019, 4.913, 23.864], [6.757, 8.829, 14.875], [3.665, 2.543, 16.803], [9.124, 6.662, 23.438], [7.872, 10.155, 21.858], [4.411, 2.048, 18.822], [1.076, 8.658, 17.176], [4.491, 9.888, 19.014], [8.945, 2.123, 16.442], [2.619, 3.164, 21.854], [9.129, 10.159, 23.437], [7.832, 4.914, 23.812], [7.835, 1.414, 23.813], [8.22, 9.337, 16.453], [2.579, 4.918, 23.807], [4.295, 10.036, 13.871], [5.008, 4.578, 14.063], [6.46, 8.412, 22.341], [2.614, 6.671, 21.852], [0.094, 3.164, 22.046], [2.582, 1.414, 23.807], [3.871, 6.664, 23.436], [5.023, 1.411, 23.864], [5.066, 5.085, 18.344], [2.352, 1.022, 17.558], [7.832, 8.411, 23.814], [6.146, 0.669, 18.091], [7.892, 8.221, 12.599], [9.926, 9.834, 12.491], [0.0, 7.282, 16.352], [4.404, 6.708, 17.036], [0.181, 8.384, 18.931], [3.218, 2.805, 14.913], [10.127, 5.44, 14.115], [2.392, 6.446, 20.002], [9.392, 3.953, 13.895], [-0.154, 2.841, 17.653], [9.568, 3.328, 12.18], [9.287, 7.458, 17.948], [5.261, 7.184, 13.333], [9.257, 8.4, 20.252], [0.848, -0.014, 17.286], [6.936, 7.308, 13.921], [2.86, 5.947, 16.308], [9.869, 0.312, 16.301], [2.939, 8.165, 12.664], [6.636, 6.433, 18.239], [8.103, -0.19, 18.331], [6.308, 4.497, 15.287], [7.47, 0.684, 15.964]]}, "run_times": ["melt and quench of 2 cells with the learned potential PET-MAD, 64 runs (167 atoms): 2,276 to 6,122 s each on 4 vCPUs (AMD EPYC, Intel Xeon).", "r²SCAN relaxation, 128 runs (167 atoms): 87 to 890 s each on 16 vCPUs (AMD EPYC, Intel Xeon).", "HSE06 single point, 4 runs (167 atoms): 673 to 1,024 s each on 16 vCPUs (AMD EPYC, Intel Xeon)."]}